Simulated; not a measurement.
{"formula": "La4SnBiTe2", "space_group": "P2/m", "property": "Mössbauer parameters", "of": {"nucleus": "119Sn"}, "method": {"name": "r²SCAN+rVV10", "program": "dft", "known_error": "In our tests its isomer shifts missed 27 measured ones by 0.12 mm/s on average, and its splittings were typically a quarter off, and too large for tin(II)."}, "notes": ["The parameters are for atoms at rest. Velocities are for the γ ray of 23.87 keV. The splitting has the sign of eQVzz, for the excited level's tabulated quadrupole moment Q of −132 mb (Stone, IAEA, INDC(NDS)-0833, 2021).", "The isomer shift is against CaSnO₃ or SnO₂, from the density at the nucleus by a straight line that is fitted to the measured shifts of 27 sites. How well it ranks similar crystals hasn't been tested.", "Spin–orbit coupling is left out, which can move the gradients at and beside Sn, Bi and Te. In our tests it moved some heavy elements' by next to nothing, and Bi's in Bi₂Se₃ by over half."], "values": {"sites": {"Sn": {"isomer_shift_mm_per_s": 1.96, "quadrupole_splitting_mm_per_s": -0.14, "Vzz_1e21_V_per_m2": 1.64, "asymmetry": 0.2, "Vzz_axis": "at 58° to its shortest bond (to La)"}}}, "structure": {"cell": {"a": 7.99, "b": 4.636, "c": 8.035, "beta": 109.55}, "sites": [["La", "2m", 0.2431, 0, 0.7526], ["La", "2n", 0.2411, 0.5, 0.2427], ["Sn", "1a", 0, 0, 0], ["Bi", "1f", 0, 0.5, 0.5], ["Te", "1e", 0.5, 0.5, 0], ["Te", "1g", 0.5, 0, 0.5]], "relaxed_in": "r²SCAN+rVV10", "starting_structure": "a calculated one from the Alexandria database"}, "ground_state": {"method": "r²SCAN+rVV10", "program": "dft", "energy_above_hull_meV_per_atom": 7, "magnetic_order": "none"}, "notes_on_the_results": {"notes": ["By Löwdin's projections, Sn's valence shell holds 1.40 s and 3.26 p electrons, of which the p orbital along the axis of Vzz holds 1.09 electrons, and the two across it 1.08 each on average. These counts move charge from anions to cations, so they compare only between sites with like neighbours, and to about 0.03 electron. In our tests an imbalance of under 0.2 electron followed the gradient poorly. In a few test crystals an s electron was worth about +3.6 mm/s of shift, and a p electron −0.4."]}, "run_times": {"this_property": ["r²SCAN+rVV10 single point with electric field gradients, 2 runs (8 atoms): 27 s (686 k-points) and 45 s (1,458 k-points) on 16 vCPUs (AMD EPYC).", "r²SCAN+rVV10 single point (8 atoms, 336 k-points): 23 s on 16 vCPUs (AMD EPYC).", "Together these used 25 vCPU-minutes."]}}